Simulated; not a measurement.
{"formula": "Sr3GeO5", "space_group": "I4/mcm", "property": "relaxed structure and formation energy", "method": {"name": "r²SCAN", "program": "dft", "known_error": "On oxides and halides in our tests, it missed measured formation enthalpies by 0.07 eV per atom and volumes by 1% on average. Its competing phases and elements may have used any of our builds. Put on one zero, their energies agreed within 0.13 meV per atom in nine of ten, but about one magnetic run in fifty ended in another state."}, "notes": ["A learned potential took the relaxation's first steps, and DFT finished it. No distortion of lower symmetry was looked for, except any that an order of spins or orbitals brings, so the crystal may be unstable against one.", "The hull is built from a list of measured and predicted phases of these elements, in the same method. Most of those were relaxed by a learned potential and then loosely by DFT, which in a few left the potential's cell as it was.", "A label such as Sr1 counts that element's sites, in the structure's order.", "The formation energy is relative to fcc Sr (ferromagnetic in r²SCAN, unlike the real metal; the moments lower that metal by about 8 meV per Sr atom), diamond Ge and O₂ molecules.", "The gap in r²SCAN is typically 20 to 30% too narrow, by our tests."], "values": {"formation_energy_eV_per_atom": -2.773, "energy_above_hull_meV_per_atom": 24, "cohesive_energy_eV_per_atom": 5.38, "band_gap_eV": 3.43, "gap_is_direct": true, "least_direct_gap_eV": 3.43, "density_g_per_cm3": 5.19, "volume_Å3_per_atom": 14.78, "magnetic_order": "none", "dimensions_of_bonding": 3, "is_polar": false, "nearest_neighbours_Å": {"Ge–O": 1.75, "Sr–O": 2.45}, "neighbours": {"Sr1": "10 O (2 at 2.81 and 8 at 2.87 Å)", "Sr2": "8 O (2 at 2.45, 2 at 2.53 and 4 at 2.81 Å)", "Ge": "4 O at 1.75 Å [GeO₄ tetrahedron, angles 103 to 113°]", "O1": "6 Sr (4 at 2.53 and 2 at 2.81 Å)", "O2": "1 Ge at 1.75 Å and 5 Sr (1 at 2.45, 2 at 2.81 and 2 at 2.87 Å)"}, "shortest_distances_of_other_pairs_Å": {"Sr–Ge": 3.31, "Sr–Sr": 3.51}, "lowest_mixture_of_other_formulas": [{"formula": "Sr2GeO4", "space_group": "Pna2_1", "share_of_atoms": 0.778, "formation_energy_eV_per_atom": -2.746, "structure_is_from": "the Materials Project"}, {"formula": "SrO", "space_group": "Fm-3m", "share_of_atoms": 0.222, "formation_energy_eV_per_atom": -2.976, "structure_is_from": "the Materials Project"}], "energy_above_that_mixture_meV_per_atom": 24}, "structure": {"cell": {"a": 6.882, "c": 11.233}, "sites": [["Sr", "4a", 0, 0, 0.25], ["Sr", "8h", 0.1803, 0.6803, 0], ["Ge", "4b", 0, 0.5, 0.25], ["O", "4c", 0, 0, 0], ["O", "16l", 0.1408, 0.6408, 0.347]], "relaxed_in": "r²SCAN", "before_relaxation": {"source": "a guess, made by putting other elements into a known structure and scaling its cell", "space_group": "I4/mcm", "cell": {"a": 7.072, "c": 11.106}, "sites": [["Sr", "4a", 0, 0, 0.25], ["Sr", "8h", 0.1834, 0.6834, 0], ["Ge", "4b", 0, 0.5, 0.25], ["O", "4c", 0, 0, 0], ["O", "16l", 0.1328, 0.6328, 0.3423]]}}, "notes_on_the_results": {"notes": ["Through its 10 O, Sr1 shares faces with 8 Sr, edges with 4 Sr and 4 Ge, and corners with 10 Sr. Through its 8 O, Sr2 shares faces with 9 Sr, edges with 2 Ge, and corners with 6 Sr and 2 Ge. Through its 4 O, Ge shares edges with 8 Sr, and corners with 4 Sr.", "Another structure of this formula, one from the Materials Project in space group P4/ncc, lies 18 meV per atom below the crystal. That structure has a formation energy of −2.791 eV per atom and 15.5 Å³ per atom, and is listed with 36 atoms in its primitive cell. On its own mesh of k-points, that structure's gap is 3.7 eV in r²SCAN.", "The relaxed crystal is itself among the listed phases, one built by analogy.", "No moments survive from a start with parallel spins.", "The band gap is direct, at Γ."]}, "run_times": {"relaxation_and_ground_state": ["The learned potential PET-MAD, first guess at the structure, which DFT may not use (18 atoms): 12 s on 4 vCPUs (Intel Xeon).", "r²SCAN single point, 2 runs (18 atoms): 15 s (32 k-points, spin-polarised) and 17 s (144 k-points) on 4 vCPUs (AMD EPYC).", "r²SCAN relaxation (18 atoms, 32 k-points, 5 steps): 14 s on 4 vCPUs (AMD EPYC).", "r²SCAN single point with band energies, 2 runs (18 atoms, 32 k-points): 15 s (bands at 18 k-points) and 19 s (bands at 42 k-points) on 4 vCPUs (AMD EPYC).", "Together these used 6.1 vCPU-minutes."]}}